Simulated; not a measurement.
{"formula": "Ti2Cu2Zn", "space_group": "I4/mmm", "property": "optical response and colour of a metal", "method": {"name": "r²SCAN", "program": "dft", "known_error": "In our tests on 21 metals, its reflectance near 633 nm missed the measured one by 4 percentage points in the median, but by 19 to 28 in copper, TiN and AuAl₂, and in an earlier test by 38 in VN."}, "notes": ["The spectrum is that of independent particles, without local fields or spin–orbit coupling. The free electrons' damping isn't calculated, but taken as 0.1 eV. The transitions between bands are smeared by 0.1 eV, and their lifetimes, which would smooth peaks and dips, are left out.", "A reflectance is a flat surface's at normal incidence, and the colour is that of its mirror reflection in daylight. They and ε are means over polarisations. The film is free-standing and has that mean ε, and the sunlight is AM1.5G. The sphere is far smaller than the wavelength, and a value for a range is a mean over photon energy.", "r²SCAN puts the filled d bands of Cu too high, so any transitions from them begin too low, in a true metal by some tenths of an eV.", "The lowest plasmon is taken as the first energy at which ε₁ rises through zero with an ε₂ under 2, or under 5 if that zero is sharp. The strongest peak of energy loss can lie far higher. Over 8 eV ε₁ often grazes zero, so the plasmon can be many eV wide, and another zero could have counted. Its energy hasn't been tested against measurement."], "values": {"unscreened_plasma_energy_of_free_electrons_eV": 4.71, "least_unscreened_plasma_energy_over_polarisations_eV": 4.3, "polarisation_of_plasmon_and_onset": "across c", "lowest_plasmon_eV": 14.17, "interband_onset_eV": null, "reflectance_percent": {"450 nm": 58, "550 nm": 62, "633 nm": 64, "650 nm": 64}, "permittivity_at_633_nm": {"ε1": -7.4, "ε2": 28}, "interband_ε2": {"0.5 eV": 19, "0.75 eV": 20, "1 eV": 41, "1.25 eV": 45, "1.5 eV": 33, "2 eV": 26, "3 eV": 12, "5 eV": 7.3}, "plasmonic_quality_−ε1/ε2_at_633_nm": 0.26, "colour_CIELAB": {"L*": 83, "a*": 0, "b*": 4, "C*": 4}, "sunlight_absorbed_by_an_opaque_piece_percent": 38, "daylight_through_a_10_nm_film_percent": 18, "width_of_hyperbolic_range_eV": 0.0, "absorption_of_a_small_sphere_in_water_um2_per_um3": {"400 to 700 nm": 15, "700 to 1350 nm": 3.6}, "mean_interband_ε2_from_800_to_2500_nm": 33}, "structure": {"cell": {"a": 2.988, "c": 15.776}, "sites": [["Ti", "4e", 0, 0, 0.1924], ["Cu", "4e", 0, 0, 0.41], ["Zn", "2a", 0, 0, 0]], "relaxed_in": "r²SCAN", "starting_structure": "a calculated one from the Alexandria database"}, "ground_state": {"method": "r²SCAN", "program": "dft", "energy_above_hull_meV_per_atom": 49, "magnetic_order": "none"}, "notes_on_the_results": {"notes": ["The free electrons' plasma energy is 4.71 eV (4.9 across c and 4.3 along c). The plasmon is given for light polarised across c, where the crystal conducts best. That polarisation's ε₁ first rises through zero at 0.70 eV, but with an ε₂ of 15 that is too damped to count as a plasmon. The lowest zero that is sharp, or has little loss, is the plasmon at 14.17 eV.", "Up to 8 eV, the mean ε₂ of the transitions between bands has local peaks of 49 at 1.2 eV and 14 at 3.6 eV. For light polarised across c, the ε₂ of the transitions between bands is already over 1 at 0.3 eV, the lowest energy that is looked at, so no onset is given. A clear window, in which it stays under 1 just above the plasmon, is looked for only where the plasmon lies under 5 eV.", "At 633 nm, depending on the polarisation, it reflects 62% across c and 69% along c, a contrast of 8 points by the unrounded values.", "Between 0.5 and 5 eV, a small sphere of it in water absorbs with its most prominent peak at 3.20 eV, where its cross-section for each volume is 32 μm² per μm³ and ε is −3.1 + 8.4i for the polarisation that absorbs most. By 5 eV that cross-section has risen further, to 74. The sphere's plasmon needs ε₁ near −3.5 and a small ε₂.", "From 1.36 eV to 1.76 eV, ε₁ is negative for one polarisation and positive for another, and that is the widest of several such stretches. But to count as hyperbolic it has to be larger in size than ε₂ in both, and no such range is 0.05 eV wide. Within that stretch it comes nearest at 1.60 eV, where ε is 4.5 + 32i across c and −7.0 + 39i along c."]}, "run_times": {"this_property": ["r²SCAN single point with independent-particle optics (5 atoms, 800 k-points, 400-point k-mesh for the optics, 71 bands, k·p interpolation between the k-points): 43 s on 4 vCPUs (AMD EPYC)."]}}